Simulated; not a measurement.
{"formula": "Ti4SiAsN2", "space_group": "P-6m2", "property": "plasma frequency and Fermi velocity", "method": {"name": "r²SCAN", "program": "The DFT code and BoltzTraP2 26.3.1", "known_error": "In our tests on 28 metals, its plasma frequencies missed the measured ones by 13% in the median and were mostly too high, most of all in the magnets Fe and FeSn, at 1.7 and 2.6 times the measured."}, "notes": ["BoltzTraP2 interpolated the bands from 192 irreducible k-points. The sums over the Fermi surface are at 300 K, without spin–orbit coupling. The plasma frequency is Drude's, unscreened. All electrons are taken to have one mean free path λ, which isn't calculated. Correlations that make electrons heavier are left out."], "values": {"plasma_frequency_eV": 4.03, "rms_fermi_velocity_1e5_m_per_s": 4.31, "resistivity_times_mean_free_path_1e-16_ohm_m2": 14.5, "lowest_plasma_frequency_eV": 2.97, "highest_plasma_frequency_eV": 4.46, "resistivity_times_mean_free_path_along_best_axis_1e-16_ohm_m2": 11.9, "resistivity_times_mean_free_path_along_worst_axis_1e-16_ohm_m2": 25.8}, "structure": {"cell": {"a": 3.092, "c": 12.167}, "sites": [["Ti", "2g", 0, 0, 0.3468], ["Ti", "2h", "1/3", "2/3", 0.162], ["Si", "1a", 0, 0, 0], ["As", "1d", "1/3", "2/3", 0.5], ["N", "2i", "2/3", "1/3", 0.2547]], "relaxed_in": "r²SCAN", "starting_structure": "a calculated one from the Open Quantum Materials Database"}, "ground_state": {"method": "r²SCAN", "program": "dft", "energy_above_hull_meV_per_atom": 95, "magnetic_order": "none"}, "notes_on_the_results": {"notes": ["The plasma frequency is 4.46 eV in the ab plane and 2.97 along c, with a root mean square of 4.03. On their own k-mesh, these sums have 0.42 states per eV and atom at the Fermi level.", "The resistivity times λ is 11.9 × 10⁻¹⁶ Ω m² in the ab plane and 25.8 along c, with a harmonic mean of 14.5."]}, "run_times": {"this_property": ["r²SCAN single point with band energies, 2 runs (8 atoms, 676 k-points): 17 s (bands at 81 k-points) and 18 s (bands at 192 k-points) on 4 vCPUs (AMD EPYC).", "r²SCAN single point with band energies (8 atoms, 676 k-points, bands at 320 k-points): 14 s on 16 vCPUs (AMD EPYC).", "BoltzTraP2, band interpolation and Boltzmann transport, 2 runs (8 atoms, 8 bands): 5 s (81 irreducible k-points) and 5 s (192 irreducible k-points) on 4 vCPUs (Intel Xeon).", "Together these used 6.7 vCPU-minutes."]}}